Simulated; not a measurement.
{"formula": "Y4Mg", "space_group": "I4/mmm", "property": "plasma frequency and Fermi velocity", "method": {"name": "r²SCAN", "program": "The DFT code and BoltzTraP2 26.3.1", "known_error": "In our tests on 28 metals, its plasma frequencies missed the measured ones by 13% in the median and were mostly too high, most of all in the magnets Fe and FeSn, at 1.7 and 2.6 times the measured."}, "notes": ["BoltzTraP2 interpolated the bands from 335 irreducible k-points. The sums over the Fermi surface are at 300 K, without spin–orbit coupling. The plasma frequency is Drude's, unscreened. All electrons are taken to have one mean free path λ, which isn't calculated. Correlations that make electrons heavier are left out.", "These are the figures of the magnetic order that is given, and can change much with that order.", "The remaining notes are on the crystal's structure and ground state.", "r²SCAN can give a metal moments that are too large, or that the real one lacks, and can choose the wrong order."], "caution": "The crystal's structure or ground state is in some doubt; see the notes after the results.", "structure": {"cell": {"a": 3.747, "c": 22.206}, "sites": [["Y", "4e", 0, 0, 0.1972], ["Y", "4e", 0, 0, 0.4095], ["Mg", "2a", 0, 0, 0]], "relaxed_in": "r²SCAN", "starting_structure": "a calculated one from the Alexandria database"}, "values": {"plasma_frequency_eV": 2.7, "rms_fermi_velocity_1e5_m_per_s": 3.22, "resistivity_times_mean_free_path_1e-16_ohm_m2": 22.6, "lowest_plasma_frequency_eV": 1.34, "highest_plasma_frequency_eV": 3.17, "resistivity_times_mean_free_path_along_best_axis_1e-16_ohm_m2": 16.7, "resistivity_times_mean_free_path_along_worst_axis_1e-16_ohm_m2": 76.9, "spin_polarisation_of_current_percent": 8}, "ground_state": {"method": "r²SCAN", "program": "dft", "energy_above_hull_meV_per_atom": 27, "magnetic_order": "ferromagnetic", "kind_of_order_is_decided_in_this_method": false}, "notes_on_the_results": {"notes": ["The plasma frequency is 3.17 eV in the ab plane and 1.34 along c, with a root mean square of 2.70.", "The resistivity times λ is 16.7 × 10⁻¹⁶ Ω m² in the ab plane and 76.9 along c, with a harmonic mean of 22.6.", "The mean plasma frequency is 1.99 eV for the majority spin and 1.83 eV for the minority spin, which add in squares. In these sums the two spins have 0.48 and 0.36 states per eV and atom, with root-mean-square velocities of 3.14 and 3.33 × 10⁵ m/s. With one relaxation time, the current's spin polarisation is 8%, in favour of the majority spin.", "The remaining notes are on the crystal's structure and ground state.", "The magnetic order is undecided, since the lowest states are too close to rank with confidence."]}, "run_times": {"this_property": ["r²SCAN single point with band energies, 5 runs (5 atoms, 800 k-points, spin-polarised): from 9 s (bands at 72 k-points) to 22 s (bands at 320 k-points) on 16 vCPUs (AMD EPYC), summing to 79 s.", "BoltzTraP2, band interpolation and Boltzmann transport, 3 runs (5 atoms, 11 bands): from 5 s (72 irreducible k-points) to 5 s (335 irreducible k-points) on 4 vCPUs (AMD EPYC), summing to 15 s.", "Together these used 22 vCPU-minutes."]}}